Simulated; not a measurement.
{"formula": "BaSe3", "space_group": "P-42_1m", "property": "surface energy and band edges", "of": {"face": "(0 0 1)", "termination": "2 Se, with Se at 1.46 Å beneath it as cut"}, "method": {"name": "r²SCAN+rVV10 on a slab, with HSE06 for the band edges that are marked so", "program": "dft", "known_error": "In our tests on ten faces, ionisation energies were on average 0.4 eV off in HSE06 and 0.8 in r²SCAN, and up to 1.1 and 1.7 too low (MgO), and seven faces' affinities 0.3 and 0.4 eV off on average, and up to 0.9 and 1.2; the surface energy is untested."}, "notes": ["The band edges are the crystal's own, and leave out the face's states in the gap.", "The cut isn't flat, but goes round some atoms.", "The cut breaks 15.0 Ba–Se (3.35 Å) and 7.5 Se–Se (2.38 Å) bonds per nm², for the two new faces together.", "The slab is bare and stoichiometric. A learned potential (PET-OMat) chose its cut and starting positions, from which r²SCAN+rVV10 relaxed it, with its middle held. A reconstruction may have been missed.", "The remaining notes are on the crystal's structure and ground state.", "The gap in r²SCAN+rVV10 is typically 20 to 30% too narrow, by our tests."], "caution": "Some of these results are doubtful; see the notes after them.", "values": {"surface_energy_J_per_m2": 0.6, "ionisation_energy_eV": 6.06, "electron_affinity_eV": 4.74, "ionisation_energy_hse06_eV": 6.4, "electron_affinity_hse06_eV": 4.49, "gap_at_face_eV": 0.78, "filled_surface_states_above_valence_top_eV": 0.39, "empty_surface_states_below_conduction_bottom_eV": 0.16, "tensile_surface_stress_averaged_over_directions_N_per_m": 0.9, "outer_atoms_move_out_from_slab_middle_A": {"Se": -0.1}}, "structure": {"cell": {"a": 7.297, "c": 4.233}, "sites": [["Ba", "2a", 0, 0, 0], ["Se", "2c", 0, 0.5, 0.1713], ["Se", "4e", 0.1917, 0.6917, 0.4848]], "relaxed_in": "r²SCAN+rVV10", "starting_structure": "a measured one from the Crystallography Open Database", "slab": {"atoms": 40, "thickness_A": 21.2, "surface_cell": {"a": 7.3, "b": 7.3, "gamma": 90.0}}}, "ground_state": {"method": "r²SCAN+rVV10", "program": "dft", "energy_above_hull_meV_per_atom": 0, "magnetic_order": "none"}, "notes_on_the_results": {"notes": ["Relaxing forms new Se–Se bonds of 2.38 Å in place of severed ones.", "It moves Se atoms by up to 1.2 Å, so the values are of a face that has rearranged, and may no longer end as it was cut.", "Another cut of this face gives 0.54 J/m².", "The remaining notes are on the crystal's structure and ground state.", "Learned potentials relaxed some other structures of this formula and put them higher, and DFT didn't calculate them, so one may still be lower."]}, "run_times": {"this_property": ["The learned potential PET-OMat, first guess at the structure, which DFT may not use (8 atoms): 10 s on 4 vCPUs (AMD EPYC).", "The learned potential PET-OMat, screening and relaxations of candidate slabs, 4 runs (at most 128 atoms): from 24 s (1 face) to 4.2 min (12 faces) on 16 vCPUs (AMD EPYC), summing to 6.2 min.", "r²SCAN+rVV10 relaxation in a fixed cell, 8 runs (cell with vacuum): from 18 s (16 atoms, 12 k-points, 5 steps) to 41 s (40 atoms, 6 k-points, 6 steps) on 16 vCPUs (AMD EPYC), summing to 4.0 min.", "r²SCAN+rVV10 single point, 10 runs: from 13 s (8 atoms, 60 k-points) to 47 s (24 atoms, 16 k-points, cell with vacuum) on 4 vCPUs (AMD EPYC), summing to 5.0 min.", "r²SCAN+rVV10 single point, 5 runs (cell with vacuum): from 15 s (24 atoms, 15 k-points) to 34 s (40 atoms, 16 k-points) on 16 vCPUs (AMD EPYC), summing to 2.0 min.", "r²SCAN+rVV10 single point with band energies, 4 runs (cell with vacuum): from 31 s (40 atoms, 16 k-points, bands at 10 k-points) to 1.7 min (40 atoms, 9 k-points, bands at 16 k-points) on 16 vCPUs (AMD EPYC), summing to 4.1 min.", "r²SCAN+rVV10 single point with band energies, 2 runs (8 atoms, bands at 1 k-point): 10 s (45 k-points) and 12 s (64 k-points) on 4 vCPUs (AMD EPYC).", "HSE06 single point with band energies (8 atoms, 64 k-points, bands at 1 k-point): 35 s on 16 vCPUs (AMD EPYC).", "HSE06 single point, 4 runs (cell with vacuum): from 3.3 min (16 atoms, 6 k-points) to 15 min (24 atoms, 4 k-points) on 16 vCPUs (AMD EPYC), summing to 29 min.", "Together these used 13 vCPU-hours.", "These runs were for 4 cuts of its faces together."]}}